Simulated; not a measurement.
{"material": "amorphous Hf₃₈Al₃₄Si₂₈ oxynitride with 12% N", "family": "amorphous high-κ oxides", "design": {"base": "Hf", "second": "Si", "second_percent": 28, "third": "Al", "third_percent": 34, "fourth": null, "fourth_percent": 0, "nitrogen": 12}, "nominal_atomic_percent": {"Al": 12.47, "Hf": 13.94, "N": 7.6, "O": 55.72, "Si": 10.27}, "method": "One cell of this glass, which learned potentials quenched from the melt and DFT then relaxed. One cell's values scatter about the glass's. Springs kept the hot anions from pairing. So fast a quench leaves more disorder than a real glass has, and the composition may really crystallise or unmix. VASP then calculated the cells in r²SCAN+rVV10 at one k-point, without spin. A cell counts as relaxed if no force is over 0.15 eV/Å. A learned potential proposes how the ions follow a strain or a field, and directions in which it slides are pinned. That can leave one cell's modulus a fifth too high. The moduli are Voigt's averages, an upper bound. Neighbours are counted within 1.32 times the cation's usual distance to its three nearest anions, and their means are over the cations. The mean bond length averages each kind of bond's median. The formation energy is from the elements' crystals and molecules, whose runs had their own cutoff and k-meshes, with no correction. The electrons' responses are plain r²SCAN's. The spectrum is of independent electrons on a finer mesh, with the empty bands raised by HSE06's shift. Tauc's line is fitted where α is 30,000 to 200,000 per cm, and no gap is given where it ends well below the cells' lowest transitions. The index is at 633 nm, from ε∞ in a finite field, with that spectrum's dispersion.", "check_against_measurements": {"summary": "Against measurements on dense films and bulk glasses of oxides and oxynitrides, this method's mean error, and its root-mean-square error in a change, were: density 1% low and 5% (45 cases); Young's modulus 18% low and 21% (29 cases); index 1% high and 3% (34 cases); dielectric constant κ 3% low and 37% (76 cases); Tauc gap 13% low and 23% (31 cases, and 1 with no value). Over amorphous materials of all sorts, they were 1% high and 2% for 50 bond lengths, and 1% high and 13% for 53 coordination numbers. No formation energy or thermal conductivity was compared.", "properties": {"density": {"bar": "met", "least_change_taken_as_resolved": "12%"}, "Young's modulus": {"bar": "missed, with an error in a change of 21% (23% among films), against a bar of 11% and 64% for predicting no change", "least_change_taken_as_resolved": "26%"}, "refractive index": {"bar": "missed, with an error in a change of 4.1% among films, against a bar of 3.5% and 19% for predicting no change", "least_change_taken_as_resolved": "7%"}, "dielectric constant κ": {"bar": "missed, with an error in a change of 37% (45% among films), against a bar of 15% and 90% for predicting no change", "least_change_taken_as_resolved": "57%"}, "Tauc gap": {"bar": "missed, with an error in a change of 23%, against a bar of 9% and 39% for predicting no change", "least_change_taken_as_resolved": "26%"}, "mean bond length": {"bar": "missed, with an error in a change of 2.7% among films, against a bar of 2% and 22% for predicting no change", "least_change_taken_as_resolved": "4%"}, "mean coordination number": {"bar": "missed, with an error in a change of 13% (15% among films), against a bar of 10% and 69% for predicting no change", "least_change_taken_as_resolved": "17%"}}}, "atoms_in_the_cell": {"Al": 12, "Hf": 14, "N": 8, "O": 54, "Si": 10}, "density_g_per_cm3": 5.843, "youngs_modulus_gpa": 148.828, "mean_coordination": 4.972, "mean_bond_length_angstrom": 1.926, "formation_energy_ev_per_atom": -3.051, "bulk_modulus_gpa": 113.293, "shear_modulus_gpa": 58.088, "failures": [], "structure_from_the_learned_potential": {"cubic_cell_side_angstrom": 10.526, "positions_angstrom": {"Al": [[2.923, 3.906, 0.722], [2.845, 1.867, 5.703], [5.417, 8.793, 9.458], [3.47, 4.972, 4.956], [7.393, 5.452, 1.655], [10.265, 10.195, 7.13], [0.557, 4.026, 5.979], [7.394, 9.761, 6.529], [8.102, 8.33, 8.916], [9.913, 6.862, 0.828], [6.452, 3.539, 7.54], [1.654, 3.115, 3.546]], "Hf": [[7.037, 8.689, 1.952], [0.67, 6.338, 3.942], [3.743, 10.039, 1.577], [4.529, 1.736, 9.828], [4.357, 6.191, 2.285], [10.132, 6.245, 8.428], [5.778, 6.792, 7.249], [10.408, 3.894, 0.956], [2.563, 7.358, 10.226], [7.796, 2.515, 10.094], [0.878, 2.698, 8.607], [5.973, 1.704, 5.207], [2.604, 7.002, 6.778], [9.704, 1.182, 4.308]], "N": [[7.986, 0.958, 5.849], [8.19, 6.838, 7.657], [2.047, 9.647, 2.962], [2.959, 10.503, 5.479], [4.577, 7.01, 9.109], [6.582, 3.585, 5.74], [1.529, 7.004, 8.447], [3.71, 1.647, 1.211]], "O": [[8.379, 10.226, 2.814], [2.751, 6.06, 3.587], [0.983, 7.792, 0.978], [5.862, 5.598, 0.617], [3.837, 9.813, 7.966], [5.716, 10.238, 5.94], [6.402, 8.747, 7.927], [5.49, 9.871, 2.382], [1.578, 3.751, 10.073], [1.795, 5.435, 5.848], [5.605, 2.064, 3.339], [4.351, 8.105, 6.244], [1.664, 2.733, 6.695], [0.516, 4.263, 4.199], [4.273, 4.023, 1.999], [9.754, 6.372, 5.47], [4.928, 10.33, 10.191], [1.693, 8.057, 5.27], [9.611, 2.871, 5.584], [8.235, 4.092, 0.761], [4.177, 3.977, 9.795], [6.092, 5.022, 8.443], [2.968, 5.709, 0.731], [8.291, 6.975, 1.521], [9.881, 2.529, 10.01], [10.444, 10.12, 1.273], [10.409, 8.104, 3.185], [1.193, 9.828, 7.932], [10.186, 5.457, 10.221], [4.455, 1.97, 6.44], [1.625, 3.394, 1.882], [7.971, 8.505, 5.444], [10.012, 1.364, 7.604], [9.595, 1.902, 2.354], [8.174, 3.11, 7.943], [3.098, 3.266, 4.539], [7.396, 4.707, 3.246], [2.516, 9.496, 10.21], [1.111, 1.615, 4.224], [2.564, 1.349, 8.985], [9.52, 7.768, 9.781], [6.147, 2.226, 8.719], [0.039, 4.364, 7.675], [4.182, 5.642, 6.53], [0.159, 10.129, 5.328], [3.888, 7.982, 1.254], [5.031, 5.2, 4.127], [6.055, 2.482, 0.719], [8.75, 9.598, 7.776], [8.168, 0.718, 0.339], [6.97, 6.184, 5.495], [10.464, 5.635, 2.142], [6.06, 7.178, 2.698], [6.935, 8.573, 10.391]], "Si": [[9.137, 0.5, 1.595], [6.55, 4.831, 4.592], [1.738, 9.613, 4.675], [4.965, 2.541, 1.955], [0.734, 8.97, 2.122], [5.069, 5.386, 9.727], [8.365, 7.028, 5.959], [2.455, 10.245, 8.78], [4.208, 9.746, 6.334], [8.795, 2.139, 6.794]]}}, "structure_relaxed_by_dft": {"cubic_cell_side_angstrom": 10.505, "positions_angstrom": {"Al": [[2.928, 3.888, 0.725], [2.849, 1.868, 5.719], [5.395, 8.757, 9.466], [3.47, 4.959, 4.947], [7.387, 5.428, 1.641], [10.231, 10.181, 7.114], [0.544, 4.028, 5.972], [7.367, 9.74, 6.519], [8.076, 8.324, 8.91], [9.898, 6.834, 0.821], [6.429, 3.529, 7.531], [1.652, 3.091, 3.546]], "Hf": [[7.062, 8.669, 1.965], [0.679, 6.325, 3.931], [3.748, 10.014, 1.569], [4.507, 1.735, 9.787], [4.359, 6.177, 2.285], [10.11, 6.242, 8.413], [5.789, 6.788, 7.218], [10.4, 3.869, 0.967], [2.544, 7.337, 10.215], [7.782, 2.513, 10.069], [0.867, 2.699, 8.595], [5.948, 1.701, 5.205], [2.609, 6.988, 6.76], [9.66, 1.185, 4.28]], "N": [[7.962, 0.956, 5.849], [8.154, 6.836, 7.641], [2.042, 9.62, 2.952], [2.956, 10.491, 5.462], [4.569, 6.994, 9.091], [6.576, 3.572, 5.728], [1.536, 6.979, 8.431], [3.691, 1.654, 1.199]], "O": [[8.409, 10.285, 2.864], [2.748, 6.051, 3.584], [0.978, 7.773, 0.982], [5.86, 5.594, 0.617], [3.807, 9.764, 7.945], [5.699, 10.224, 5.939], [6.375, 8.736, 7.931], [5.505, 9.859, 2.36], [1.581, 3.738, 10.061], [1.796, 5.42, 5.839], [5.6, 2.049, 3.334], [4.357, 8.083, 6.21], [1.65, 2.731, 6.679], [0.527, 4.254, 4.191], [4.286, 4.018, 1.992], [9.75, 6.355, 5.477], [4.899, 10.307, 10.156], [1.683, 8.047, 5.259], [9.584, 2.878, 5.566], [8.221, 4.089, 0.743], [4.173, 3.969, 9.768], [6.079, 5.02, 8.421], [2.976, 5.693, 0.73], [8.28, 6.958, 1.525], [9.86, 2.511, 9.989], [10.415, 10.101, 1.265], [10.369, 8.087, 3.182], [1.172, 9.79, 7.909], [10.173, 5.44, 10.194], [4.451, 1.973, 6.476], [1.64, 3.399, 1.893], [7.933, 8.481, 5.425], [9.988, 1.367, 7.59], [9.599, 1.958, 2.31], [8.157, 3.118, 7.933], [3.099, 3.246, 4.536], [7.397, 4.686, 3.231], [2.496, 9.472, 10.195], [1.086, 1.591, 4.194], [2.543, 1.335, 8.96], [9.495, 7.752, 9.766], [6.137, 2.211, 8.701], [0.024, 4.359, 7.665], [4.192, 5.628, 6.506], [0.142, 10.115, 5.319], [3.902, 7.97, 1.229], [5.027, 5.187, 4.108], [6.047, 2.464, 0.707], [8.718, 9.584, 7.764], [8.14, 0.705, 0.343], [6.965, 6.156, 5.48], [10.449, 5.621, 2.134], [6.049, 7.187, 2.705], [6.92, 8.551, 10.389]], "Si": [[9.134, 0.538, 1.586], [6.542, 4.809, 4.575], [1.72, 9.608, 4.664], [4.962, 2.529, 1.945], [0.723, 8.953, 2.121], [5.056, 5.387, 9.706], [8.351, 7.009, 5.948], [2.431, 10.21, 8.76], [4.194, 9.722, 6.322], [8.773, 2.145, 6.782]]}}, "run_times": ["melt and quench on the learned potential PET-MAD-S 1.6 (with VASP's single points, to correct its pressure), 6 runs (98 to 101 atoms): 2,721 to 6,570 s each on 4 vCPUs (AMD EPYC, Intel Xeon).", "r²SCAN+rVV10 relaxation in VASP, 6 runs (98 to 101 atoms): 198 to 379 s each on 16 vCPUs (AMD EPYC, Intel Xeon).", "r²SCAN response to a field in VASP, 4 runs (98 to 101 atoms): 605 to 1,036 s each on 16 vCPUs (AMD EPYC, Intel Xeon).", "r²SCAN+rVV10 force constants in VASP, 4 runs (98 to 101 atoms): 412 to 756 s each on 16 vCPUs (AMD EPYC, Intel Xeon).", "r²SCAN+rVV10 elastic constants in VASP, 6 runs (98 to 101 atoms): 625 to 1,147 s each on 16 vCPUs (AMD EPYC, Intel Xeon).", "HSE06 levels in VASP, 4 runs (98 to 101 atoms): 93 to 172 s each on 16 vCPUs (AMD EPYC, Intel Xeon).", "r²SCAN optical spectrum in VASP, 4 runs (98 to 101 atoms): 305 to 622 s each on 16 vCPUs (AMD EPYC, Intel Xeon)."]}